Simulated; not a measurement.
{"material": "amorphous SiO₂/largely crystalline HfO₂ with an oxide layer of 50% V and 50% W", "family": "dipole layers between amorphous silica and largely crystalline hafnia", "design": {"dopant": "V", "codopant": "W", "share": 50}, "added_cations_1e14_per_cm2": {"V": 3.63, "W": 3.63}, "method": "Learned potentials made this structure. NEP89 quenched the two films, and PET-MAD relaxed them, and then, with every mass set to 25 u, melted the middle of the stack at 5000 K, held it at 3200 K for 4.5 ps, cooled it to 1400 K in 9 ps and then to 100 K, and relaxed it. r²SCAN at 500 eV (PAW, Γ point, dipole correction) then relaxed it for up to 12 steps, towards 0.12 eV/Å. Atoms tagged 0 stayed where the potentials put them, and those tagged 2 moved as one body. The undoped stacks' and crystalline oxides' values were calculated beforehand in the DFT code, with the same PAW files. A threshold shift is the vacuum step of a blank, which is the same stack with a layer of HfO₂, less this stack's. Each film's order is measured by the strongest Bragg peak of its outermost 12 cations, which is 1 in a perfect crystal. With only that many atoms, even a glass has a sizeable peak by chance. They are mostly atoms that are held during the melt, so either film can be less ordered nearer the layer. A cell counts only if a chain of bonds to oxygen joins the silica to the hafnia. By our own rule, a bond is within 1.25 times the sum of two covalent radii, or 3.1 Å for Ag, Cd, Hg, Tl, Pb, Bi and Po. This test wasn't applied to the blank's cells, or to those of the check against measurements.", "check_against_measurements": "This method missed its check: for six elements, differences between mean shifts were 0.32 V off, where 0.25 was allowed and predicting no change gives 0.44. That supports a large change's direction, and not its size. The other quantities are unchecked. No measured shift was compared for V. No measured shift was compared for W.", "limits": "There is no silicon channel, gate metal or fixed charge, and the layer was put at the interface by hand. The potentials have no explicit long-range electrostatics. PET-MAD's energies favour large dipoles more than r²SCAN's do, so it probably exaggerates differences between layers. The slab's free faces can set its gap. The melt's height is fixed by an assumed volume for each oxide, which the added thickness mostly repeats.", "zero_of_the_shifts": "The blank only adds HfO₂ to HfO₂, which should shift nothing, yet its vacuum step lies 0.26 ± 0.05 V from that of the stack with no layer, for an unknown cause. So the zero of these shifts is unsure by about that much, and those from the blank were mostly more negative than the measured ones. This layer's mean shift is negative from the blank and positive from the stack with no layer, so the calculation doesn't show which way it moves a threshold.", "threshold_shift_of_all_cells_V": {"mean": -0.227, "standard_error": 0.069, "cells": 107, "mean_from_the_stack_with_no_layer": 0.031}, "r2SCAN": {"vacuum_step_hafnia_less_silica_eV": -1.198, "slab_gap_eV": 2.148, "highest_filled_state_shares": {"O": 0.95, "Si": 0.0, "Hf": 0.05, "W": 0.0, "V": 0.0}, "lowest_empty_state_shares": {"O": 0.28, "Si": 0.02, "Hf": 0.0, "W": 0.06, "V": 0.65}, "threshold_shift_V": -0.627, "largest_force_left_eV_per_angstrom": 0.084, "dopants": {"V": {"effective_coordination_number": 3.67, "oxygen_bond_angstrom": 1.706, "share_of_its_oxygens_on_Si": 0.31, "share_of_its_oxygens_on_Hf": 0.31}, "W": {"effective_coordination_number": 4.47, "oxygen_bond_angstrom": 1.837, "share_of_its_oxygens_on_Si": 0.15, "share_of_its_oxygens_on_Hf": 0.45}}, "strongest_Bragg_peak_of_the_outermost": {"Hf": 1.0, "Si": 0.59}, "fewest_bonds_to_cut_to_part_the_films": 4, "Si_O_Si_bridges": 44, "oxygens_on_one_Si": 8, "O_O_bonds": 0}, "structure_from_the_learned_potentials": {"cell_angstrom": [10.5, 10.5, 30.0], "elements": "O Si O O O O O O Si Si O O O Si O O O Si O O Si O O O Si Si O Si Si Si Si O O O O O O Si Si O Si O Si O O O O O Si Si O O O Si O O O Si O O Si O Si O O Si Si O O O O O Hf O O O Hf O O O O O O O O O Hf O Hf O O O O O O O Hf O O O O O Hf O Hf O O O Hf O Hf Hf Hf O O O Hf O Hf Hf O O O Hf Hf O Hf O Hf O O Hf O O O Hf O Hf Hf Hf O Hf O O O O O O O O O W W V O O O O O V W O O O O V O V O O O W O O", "tags": "110000110001111101010001101100011000100010010101110001001001010101101000212111222211222212122122111221111212222212121111211221222122111112122111111111111111111111111111111111", "positions_angstrom": [[9.032, 4.272, 11.911], [0.807, 1.107, 9.1], [7.84, 9.416, 5.476], [8.157, 5.403, 7.265], [1.144, 0.239, 5.723], [3.814, 4.537, 5.463], [6.887, 8.513, 10.048], [6.978, 0.821, 9.416], [5.002, 1.686, 5.998], [2.759, 5.348, 6.426], [5.724, 2.92, 5.252], [4.505, 1.548, 12.022], [4.828, 10.142, 10.018], [4.729, 0.016, 11.617], [8.762, 1.765, 13.301], [7.157, 7.983, 12.79], [7.448, 3.324, 8.774], [9.787, 5.397, 11.016], [1.737, 1.59, 7.845], [3.324, 9.834, 12.06], [8.158, 5.497, 5.638], [0.932, 2.723, 5.524], [3.029, 6.828, 5.844], [9.175, 5.225, 9.532], [9.923, 8.469, 11.574], [9.995, 9.21, 8.528], [9.821, 8.606, 9.971], [1.202, 3.306, 11.184], [6.322, 9.556, 6.042], [4.019, 7.942, 6.46], [8.679, 4.283, 8.315], [4.773, 5.716, 9.916], [9.662, 6.859, 11.721], [1.177, 5.092, 6.325], [6.14, 9.698, 7.66], [0.122, 8.522, 5.48], [0.553, 2.781, 12.576], [4.744, 5.787, 8.322], [5.435, 4.437, 5.707], [9.903, 0.354, 8.578], [6.513, 7.575, 11.366], [5.652, 0.36, 5.382], [0.051, 3.935, 6.102], [1.396, 6.971, 19.796], [9.838, 3.474, 7.497], [5.186, 2.852, 9.891], [8.956, 8.503, 7.516], [1.646, 0.074, 10.066], [2.106, 9.396, 11.082], [6.282, 2.213, 8.885], [4.578, 7.365, 7.896], [5.369, 8.294, 5.628], [9.338, 4.465, 5.149], [7.476, 9.564, 12.994], [8.583, 6.984, 5.238], [2.973, 9.179, 6.369], [0.519, 2.415, 9.998], [1.333, 9.26, 6.326], [5.412, 1.902, 7.543], [4.916, 7.749, 11.602], [9.041, 8.372, 5.894], [6.203, 10.239, 12.239], [1.845, 1.586, 6.225], [8.939, 9.564, 12.273], [5.596, 4.886, 7.269], [4.371, 2.942, 11.273], [6.249, 9.855, 9.268], [3.397, 1.702, 5.815], [0.898, 8.915, 12.037], [3.217, 5.222, 8.008], [0.969, 8.95, 7.883], [6.674, 5.241, 5.008], [6.499, 7.751, 24.566], [6.422, 0.505, 16.793], [10.455, 6.012, 24.939], [3.269, 7.704, 16.32], [6.541, 2.008, 18.26], [9.134, 2.565, 21.266], [2.397, 9.508, 24.986], [5.202, 9.5, 24.935], [2.716, 4.253, 23.162], [10.496, 4.264, 22.976], [9.257, 9.575, 21.375], [9.433, 7.786, 19.376], [2.398, 6.003, 24.98], [7.971, 0.754, 23.175], [6.497, 0.752, 24.562], [7.643, 9.505, 24.992], [0.211, 8.069, 20.957], [0.002, 0.755, 22.979], [2.981, 5.478, 15.031], [10.448, 2.516, 24.93], [2.721, 0.753, 23.171], [2.969, 6.066, 12.088], [5.252, 7.745, 22.977], [7.974, 7.758, 23.181], [2.715, 7.544, 18.294], [3.597, 3.898, 19.283], [6.779, 3.662, 16.971], [5.245, 4.25, 22.969], [2.391, 2.508, 24.981], [4.452, 7.45, 19.176], [10.371, 0.975, 20.721], [7.242, 0.782, 19.698], [2.85, 0.206, 19.796], [0.004, 7.769, 22.986], [4.709, 1.01, 19.175], [7.968, 4.259, 23.169], [3.836, 6.002, 23.452], [7.639, 2.505, 24.981], [9.086, 6.008, 23.465], [1.248, 4.257, 24.559], [0.985, 5.71, 15.602], [5.251, 0.747, 22.974], [9.858, 5.18, 16.775], [5.201, 5.996, 24.931], [5.456, 7.385, 20.839], [4.039, 9.755, 21.2], [8.206, 9.443, 19.534], [10.279, 6.021, 18.603], [5.196, 2.503, 24.928], [0.819, 4.873, 10.931], [0.367, 4.23, 19.529], [1.254, 7.758, 24.569], [1.248, 0.757, 24.564], [4.018, 5.978, 21.386], [3.837, 9.504, 23.458], [7.644, 6.001, 24.99], [9.081, 2.508, 23.456], [6.566, 9.127, 20.826], [10.453, 9.516, 24.95], [3.832, 2.504, 23.451], [6.54, 5.688, 20.82], [8.607, 2.404, 17.993], [4.32, 2.354, 21.41], [8.276, 4.437, 20.622], [6.495, 3.285, 19.925], [6.494, 4.252, 24.557], [5.636, 0.554, 20.93], [9.09, 9.508, 23.47], [2.722, 7.756, 23.174], [4.916, 4.194, 20.83], [9.324, 6.004, 21.315], [1.276, 9.812, 20.863], [8.943, 3.184, 15.44], [7.464, 4.288, 13.721], [7.419, 9.995, 14.525], [1.762, 2.665, 17.297], [7.04, 8.766, 18.016], [8.777, 8.794, 16.239], [5.467, 6.096, 14.012], [4.393, 6.488, 15.565], [1.897, 3.629, 18.7], [3.639, 6.802, 10.876], [1.843, 5.327, 17.729], [0.81, 9.87, 15.738], [2.578, 8.052, 10.239], [9.699, 0.186, 19.103], [2.511, 9.465, 18.404], [6.299, 5.088, 12.884], [9.424, 3.332, 13.488], [2.814, 3.261, 11.073], [0.683, 7.457, 17.231], [5.754, 8.174, 15.698], [0.351, 7.375, 14.676], [8.482, 3.758, 16.994], [1.594, 1.866, 19.9], [0.011, 8.531, 15.934], [6.875, 5.97, 11.435], [0.204, 4.527, 14.321], [4.982, 5.619, 16.893], [6.968, 9.344, 16.275], [8.495, 4.982, 18.757], [5.108, 4.013, 12.269]]}, "structure_after_r2SCAN": {"cell_angstrom": [10.5, 10.5, 30.0], "elements": "O Si O O O O O O Si Si O O O Si O O O Si O O Si O O O Si Si O Si Si Si Si O O O O O O Si Si O Si O Si O O O O O Si Si O O O Si O O O Si O O Si O Si O O Si Si O O O O O Hf O O O Hf O O O O O O O O O Hf O Hf O O O O O O O Hf O O O O O Hf O Hf O O O Hf O Hf Hf Hf O O O Hf O Hf Hf O O O Hf Hf O Hf O Hf O O Hf O O O Hf O Hf Hf Hf O Hf O O O O O O O O O W W V O O O O O V W O O O O V O V O O O W O O", "tags": "110000110001111101010001101100011000100010010101110001001001010101101000212111222211222212122122111221111212222212121111211221222122111112122111111111111111111111111111111111", "positions_angstrom": [[9.076, 4.292, 11.954], [0.806, 1.113, 9.101], [7.84, 9.416, 5.476], [8.157, 5.403, 7.265], [1.144, 0.239, 5.723], [3.814, 4.537, 5.463], [6.883, 8.513, 10.049], [6.983, 0.819, 9.417], [5.002, 1.686, 5.998], [2.759, 5.348, 6.426], [5.724, 2.92, 5.252], [4.48, 1.544, 12.017], [4.831, 10.148, 10.02], [4.732, 0.017, 11.62], [8.842, 1.747, 13.287], [7.166, 8.01, 12.786], [7.448, 3.324, 8.774], [9.802, 5.395, 11.02], [1.737, 1.59, 7.845], [3.331, 9.826, 12.065], [8.158, 5.497, 5.638], [0.932, 2.723, 5.524], [3.029, 6.828, 5.844], [9.164, 5.211, 9.546], [9.932, 8.468, 11.562], [9.995, 9.21, 8.528], [9.827, 8.594, 9.962], [1.215, 3.317, 11.169], [6.322, 9.556, 6.042], [4.019, 7.942, 6.46], [8.679, 4.283, 8.315], [4.785, 5.717, 9.916], [9.669, 6.862, 11.717], [1.177, 5.092, 6.325], [6.14, 9.698, 7.66], [0.122, 8.522, 5.48], [0.595, 2.774, 12.56], [4.744, 5.787, 8.322], [5.435, 4.437, 5.707], [9.903, 0.354, 8.578], [6.519, 7.58, 11.375], [5.652, 0.36, 5.382], [0.051, 3.935, 6.102], [1.531, 6.906, 19.836], [9.838, 3.474, 7.497], [5.197, 2.844, 9.896], [8.956, 8.503, 7.516], [1.65, 0.082, 10.07], [2.115, 9.402, 11.081], [6.285, 2.209, 8.884], [4.578, 7.365, 7.896], [5.369, 8.294, 5.628], [9.338, 4.465, 5.149], [7.496, 9.589, 12.982], [8.583, 6.984, 5.238], [2.973, 9.179, 6.369], [0.524, 2.43, 9.982], [1.333, 9.26, 6.326], [5.412, 1.902, 7.543], [4.922, 7.742, 11.604], [9.041, 8.372, 5.894], [6.21, 10.261, 12.241], [1.845, 1.586, 6.225], [8.948, 9.573, 12.243], [5.596, 4.886, 7.269], [4.374, 2.942, 11.27], [6.25, 9.857, 9.268], [3.397, 1.702, 5.815], [0.908, 8.906, 12.027], [3.217, 5.222, 8.008], [0.969, 8.95, 7.883], [6.674, 5.241, 5.008], [6.693, 7.704, 24.638], [6.606, 0.454, 16.845], [10.649, 5.966, 25.011], [3.412, 7.665, 16.374], [6.641, 1.95, 18.318], [9.31, 2.512, 21.332], [2.591, 9.462, 25.058], [5.396, 9.453, 25.007], [2.909, 4.206, 23.234], [10.69, 4.217, 23.048], [9.426, 9.518, 21.434], [9.583, 7.741, 19.416], [2.591, 5.956, 25.052], [8.165, 0.707, 23.247], [6.691, 0.705, 24.634], [7.837, 9.458, 25.064], [0.343, 7.972, 21.018], [0.196, 0.709, 23.051], [3.144, 5.409, 15.093], [10.641, 2.469, 25.002], [2.915, 0.707, 23.243], [2.976, 6.079, 12.088], [5.446, 7.699, 23.049], [8.168, 7.712, 23.253], [2.873, 7.448, 18.355], [3.736, 3.857, 19.373], [6.887, 3.623, 17.085], [5.439, 4.203, 23.041], [2.585, 2.461, 25.053], [4.604, 7.394, 19.245], [10.542, 0.912, 20.8], [7.371, 0.726, 19.732], [2.99, 0.114, 19.844], [0.198, 7.723, 23.058], [4.85, 0.976, 19.23], [8.162, 4.213, 23.241], [4.029, 5.956, 23.524], [7.832, 2.458, 25.053], [9.28, 5.962, 23.537], [1.442, 4.21, 24.631], [1.126, 5.587, 15.637], [5.444, 0.7, 23.046], [10.002, 5.087, 16.824], [5.394, 5.949, 25.003], [5.625, 7.325, 20.907], [4.203, 9.714, 21.259], [8.367, 9.403, 19.596], [10.419, 5.965, 18.64], [5.39, 2.457, 25.0], [0.835, 4.886, 10.913], [0.495, 4.157, 19.549], [1.447, 7.712, 24.641], [1.442, 0.71, 24.636], [4.199, 5.928, 21.457], [4.031, 9.457, 23.53], [7.837, 5.954, 25.062], [9.275, 2.462, 23.528], [6.727, 9.068, 20.861], [10.647, 9.47, 25.022], [4.026, 2.457, 23.523], [6.722, 5.645, 20.889], [8.75, 2.332, 17.995], [4.506, 2.307, 21.479], [8.45, 4.386, 20.685], [6.674, 3.234, 20.0], [6.687, 4.206, 24.629], [5.78, 0.51, 20.993], [9.284, 9.462, 23.542], [2.916, 7.709, 23.246], [5.09, 4.143, 20.901], [9.517, 5.97, 21.362], [1.433, 9.736, 20.902], [8.985, 3.164, 15.45], [7.507, 4.233, 13.717], [7.471, 10.018, 14.514], [1.966, 2.613, 17.342], [7.294, 8.72, 17.998], [8.911, 8.678, 16.09], [5.566, 6.087, 14.005], [4.524, 6.459, 15.616], [2.05, 3.557, 18.763], [3.648, 6.802, 10.869], [1.992, 5.268, 17.783], [0.975, 9.753, 15.704], [2.604, 8.068, 10.236], [9.842, 0.17, 19.178], [2.675, 9.373, 18.454], [6.337, 5.05, 12.888], [9.476, 3.316, 13.517], [2.827, 3.281, 11.045], [0.803, 7.394, 17.245], [5.894, 8.13, 15.728], [0.539, 7.242, 14.679], [8.599, 3.703, 17.047], [1.76, 1.809, 19.948], [0.165, 8.421, 15.906], [6.89, 5.973, 11.461], [0.338, 4.419, 14.357], [5.144, 5.598, 16.934], [7.128, 9.301, 16.271], [8.632, 4.935, 18.816], [5.114, 4.006, 12.27]]}, "notes_on_the_results": {"note": "This is one small cell. Its step scatters from cell to cell by 0.6 to 1.2 V, depending on the layer, so only the mean of many is a prediction. A state's shares are as the DFT code divides it among the atoms, and another division would give other shares. In 26 of the 107 cells in the mean, cutting 3 bonds or fewer would part the two films. The other 81 have a mean shift of −0.27 ± 0.08 V."}, "run_times": ["melt and quench of 2 cells with the learned potential PET-MAD, 64 runs (174 atoms): 2,150 to 5,982 s each on 4 vCPUs (AMD EPYC, Intel Xeon).", "r²SCAN relaxation, 128 runs (174 atoms): 134 to 1,128 s each on 16 vCPUs (AMD EPYC, Intel Xeon).", "HSE06 single point (174 atoms): 727 s on 16 vCPUs (AMD EPYC)."]}